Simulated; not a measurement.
{"formula": "Sr4Rh2TiO9", "space_group": "P321", "property": "band gap", "method": {"name": "HSE06, without phonons or spin–orbit coupling, but for the values that name the coupling", "program": "dft", "known_error": "In our tests on 13 compounds of Ru, Rh or Os without moments, to which it gave under 2.3 eV, HSE06's gap was always wider than the measured one, by 0.35 eV on average."}, "notes": ["If this gap lies between the filled and the empty d levels of Rh, excitations within that shell can absorb light far below it.", "Coordinates of k are in the reciprocal axes of the conventional cell."], "structure": {"cell": {"a": 9.613, "c": 8.057}, "sites": [["Sr", "3e", 0.3699, 0, 0], ["Sr", "3f", 0.323, 0, 0.5], ["Sr", "6g", 0.0337, 0.7011, 0.7548], ["Rh", "2c", 0, 0, 0.33], ["Rh", "2d", "1/3", "2/3", 0.5603], ["Rh", "2d", "1/3", "2/3", 0.9007], ["Ti", "1a", 0, 0, 0], ["Ti", "2d", "1/3", "2/3", 0.2351], ["O", "3f", 0.8406, 0, 0.5], ["O", "6g", 0.0054, 0.1601, 0.1631], ["O", "6g", 0.1595, 0.5145, 0.7318], ["O", "6g", 0.1829, 0.6831, 0.0654], ["O", "6g", 0.1959, 0.6975, 0.3931]], "relaxed_in": "r²SCAN", "starting_structure": "a guess, made by putting other elements into another crystal's structure, and relaxing or resizing it with learned potentials"}, "values": {"band_gap_eV": 3.82, "gap_type": "direct", "valence_top_at": "Γ", "conduction_bottom_at": "Γ", "least_direct_gap_eV": 3.82, "band_gap_with_spin_orbit_eV": 3.83}, "ground_state": {"method": "r²SCAN", "program": "dft", "energy_above_hull_meV_per_atom": 0, "band_gap_eV": 2.35, "magnetic_order": "none"}, "notes_on_the_results": {"notes": ["The conduction bands are as low at a point near k = (0.13, 0.07, 0), to within 0.01 eV.", "The gap with spin–orbit coupling is HSE06's, plus the 0.01 eV that the coupling adds to the gap in r²SCAN on this structure."]}, "run_times": {"this_property": ["HSE06 single point with band energies (48 atoms, 18 k-points, bands at 4 k-points): 1.7 min on 32 vCPUs (AMD EPYC).", "r²SCAN+SOC single point with band energies (48 atoms, 18 k-points, with a search for the band edges over many further k-points): 4.7 min on 16 vCPUs (AMD EPYC).", "Together these used 2.1 vCPU-hours.", "Of these, the runs added for a study of the band edges with spin–orbit coupling (methods run: r²SCAN+SOC) used 75 vCPU-minutes.", "A calculation may also rest on runs that weren't added for it."]}}